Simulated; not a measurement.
{"series": "Core levels after adsorption of Si(OEt)4 on α-Al₂O₃(0001)", "what_changes": "how the surface is ended", "about": "These values are gathered from the members' own records, and the series may have further members that aren't given here. A pair of members is compared in the methods that have both. The methods disagree on it if two put it in opposite orders, each by more than any stated margin, and it's otherwise too close to tell if one is within that margin. Signs are counted likewise. A percentage is null where the mean size is within the margin. Agreement between methods doesn't show that they're right.", "quantities": [{"quantity": "Si 2p3/2 binding energy from the clean face's vacuum level, in eV", "methods_and_checks": ["Plane-wave PAW DFT in VASP 6.6.1, as the difference of total energies with and without a core hole, corrected on a surface for the hole's periodic images. Each functional takes the same structure, which r²SCAN+rVV10 in our DFT code relaxed, mostly from a learned potential's proposal. Each element's binding energies are tied to one measured line, so the functionals' agreement on their size shows little, and it's their changes between members that test them. The runs have a frozen core, and on our test molecules r²SCAN's 2p shifts of Al, Si, P and S were on average 6 to 7% larger than all-electron PySCF's, by up to 0.6 eV, and some metals' were off by as large a share or more. A small shift whose initial- and final-state parts nearly cancel can be off by a larger one. A member with unlike atoms of an element gives the sort that its note names. Unless the quantity names an element, that atom can be of another element from one member to the next, as the one that binds comes first. Outside metals each face has its own zero, its vacuum level, so a change of binding energy between faces includes that of their potentials, and spectra wouldn't show it as it stands. Members can differ in their site and coverage, and their own records have the known errors."], "members": [{"member": "bare α-Al₂O₃(0001)", "note": "2p3/2 of Si in Si(OEt)4, bonded to 4 O; its own record has a doubt; its sort is unchecked against measurements", "r²SCAN": 108.36, "HSE06": 108.4, "PBEsol": 108.16}, {"member": "hydroxylated α-Al₂O₃(0001), with 15.3 bridging OH per nm²", "note": "2p3/2 of Si in Si(OEt)4 (which has no bond to the surface), bonded to 4 O; its sort is unchecked against measurements", "r²SCAN": 107.05, "HSE06": 107.09, "PBEsol": 106.87}], "agreement": {"margin": 0.1, "all methods": {"on_each_member's_sign": {"agree": 2, "disagree": 0}, "on_each_pair's_order": {"agree": 1, "disagree": 0}}, "HSE06 against r²SCAN": {"on_each_member's_sign": {"agree": 2, "disagree": 0}, "on_each_pair's_order": {"agree": 1, "disagree": 0}, "mean_difference": 0.04, "mean_absolute_difference_as_percent_of_the_mean_size": 0.0, "mean_absolute_difference_in_changes_between_members_as_percent_of_their_mean_size": 0.0}, "PBEsol against r²SCAN": {"on_each_member's_sign": {"agree": 2, "disagree": 0}, "on_each_pair's_order": {"agree": 1, "disagree": 0}, "mean_difference": -0.19, "mean_absolute_difference_as_percent_of_the_mean_size": 0.2, "mean_absolute_difference_in_changes_between_members_as_percent_of_their_mean_size": 1.5}}}, {"quantity": "shift from free Si(OEt)4's Si bonded to 4 O, in eV", "methods_and_checks": ["Plane-wave PAW DFT in VASP 6.6.1, as the difference of total energies with and without a core hole, corrected on a surface for the hole's periodic images. Each functional takes the same structure, which r²SCAN+rVV10 in our DFT code relaxed, mostly from a learned potential's proposal. Each element's binding energies are tied to one measured line, so the functionals' agreement on their size shows little, and it's their changes between members that test them. The runs have a frozen core, and on our test molecules r²SCAN's 2p shifts of Al, Si, P and S were on average 6 to 7% larger than all-electron PySCF's, by up to 0.6 eV, and some metals' were off by as large a share or more. A small shift whose initial- and final-state parts nearly cancel can be off by a larger one. A member with unlike atoms of an element gives the sort that its note names. Unless the quantity names an element, that atom can be of another element from one member to the next, as the one that binds comes first. Outside metals each face has its own zero, its vacuum level, so a change of binding energy between faces includes that of their potentials, and spectra wouldn't show it as it stands. Members can differ in their site and coverage, and their own records have the known errors."], "members": [{"member": "bare α-Al₂O₃(0001)", "note": "2p3/2 of Si in Si(OEt)4, bonded to 4 O; counted from free Si(OEt)4's Si bonded to 4 O; its own record has a doubt; its sort is unchecked against measurements", "r²SCAN": 0.86, "HSE06": 0.85, "PBEsol": 0.8}, {"member": "hydroxylated α-Al₂O₃(0001), with 15.3 bridging OH per nm²", "note": "2p3/2 of Si in Si(OEt)4 (which has no bond to the surface), bonded to 4 O; counted from free Si(OEt)4's Si bonded to 4 O; its sort is unchecked against measurements", "r²SCAN": -0.45, "HSE06": -0.46, "PBEsol": -0.49}], "agreement": {"margin": 0.1, "all methods": {"on_each_member's_sign": {"agree": 2, "disagree": 0}, "on_each_pair's_order": {"agree": 1, "disagree": 0}}, "HSE06 against r²SCAN": {"on_each_member's_sign": {"agree": 2, "disagree": 0}, "on_each_pair's_order": {"agree": 1, "disagree": 0}, "mean_difference": -0.01, "mean_absolute_difference_as_percent_of_the_mean_size": 1.5, "mean_absolute_difference_in_changes_between_members_as_percent_of_their_mean_size": 0.0}, "PBEsol against r²SCAN": {"on_each_member's_sign": {"agree": 2, "disagree": 0}, "on_each_pair's_order": {"agree": 1, "disagree": 0}, "mean_difference": -0.05, "mean_absolute_difference_as_percent_of_the_mean_size": 7.6, "mean_absolute_difference_in_changes_between_members_as_percent_of_their_mean_size": 1.5}}}, {"quantity": "O 1s binding energy from the clean face's vacuum level, in eV", "methods_and_checks": ["Plane-wave PAW DFT in VASP 6.6.1, as the difference of total energies with and without a core hole, corrected on a surface for the hole's periodic images. Each functional takes the same structure, which r²SCAN+rVV10 in our DFT code relaxed, mostly from a learned potential's proposal. Each element's binding energies are tied to one measured line, so the functionals' agreement on their size shows little, and it's their changes between members that test them. The runs have a frozen core, and on our test molecules r²SCAN's 2p shifts of Al, Si, P and S were on average 6 to 7% larger than all-electron PySCF's, by up to 0.6 eV, and some metals' were off by as large a share or more. A small shift whose initial- and final-state parts nearly cancel can be off by a larger one. A member with unlike atoms of an element gives the sort that its note names. Unless the quantity names an element, that atom can be of another element from one member to the next, as the one that binds comes first. Outside metals each face has its own zero, its vacuum level, so a change of binding energy between faces includes that of their potentials, and spectra wouldn't show it as it stands. Members can differ in their site and coverage, and their own records have the known errors."], "members": [{"member": "bare α-Al₂O₃(0001)", "note": "1s of O in Si(OEt)4, bonded to C and Si, and to Al of the surface; its own record has a doubt; its sort is unchecked against measurements", "r²SCAN": 538.95, "HSE06": 538.93, "PBEsol": 538.99}, {"member": "hydroxylated α-Al₂O₃(0001), with 15.3 bridging OH per nm²", "note": "1s of O in Si(OEt)4 (which has no bond to the surface), bonded to C and Si; its sort is unchecked against measurements", "r²SCAN": 537.03, "HSE06": 537.0, "PBEsol": 537.09}], "agreement": {"margin": 0.1, "all methods": {"on_each_member's_sign": {"agree": 2, "disagree": 0}, "on_each_pair's_order": {"agree": 1, "disagree": 0}}, "HSE06 against r²SCAN": {"on_each_member's_sign": {"agree": 2, "disagree": 0}, "on_each_pair's_order": {"agree": 1, "disagree": 0}, "mean_difference": -0.025, "mean_absolute_difference_as_percent_of_the_mean_size": 0.0, "mean_absolute_difference_in_changes_between_members_as_percent_of_their_mean_size": 0.5}, "PBEsol against r²SCAN": {"on_each_member's_sign": {"agree": 2, "disagree": 0}, "on_each_pair's_order": {"agree": 1, "disagree": 0}, "mean_difference": 0.05, "mean_absolute_difference_as_percent_of_the_mean_size": 0.0, "mean_absolute_difference_in_changes_between_members_as_percent_of_their_mean_size": 1.0}}}, {"quantity": "shift from free Si(OEt)4's O bonded to C and Si, in eV", "methods_and_checks": ["Plane-wave PAW DFT in VASP 6.6.1, as the difference of total energies with and without a core hole, corrected on a surface for the hole's periodic images. Each functional takes the same structure, which r²SCAN+rVV10 in our DFT code relaxed, mostly from a learned potential's proposal. Each element's binding energies are tied to one measured line, so the functionals' agreement on their size shows little, and it's their changes between members that test them. The runs have a frozen core, and on our test molecules r²SCAN's 2p shifts of Al, Si, P and S were on average 6 to 7% larger than all-electron PySCF's, by up to 0.6 eV, and some metals' were off by as large a share or more. A small shift whose initial- and final-state parts nearly cancel can be off by a larger one. A member with unlike atoms of an element gives the sort that its note names. Unless the quantity names an element, that atom can be of another element from one member to the next, as the one that binds comes first. Outside metals each face has its own zero, its vacuum level, so a change of binding energy between faces includes that of their potentials, and spectra wouldn't show it as it stands. Members can differ in their site and coverage, and their own records have the known errors."], "members": [{"member": "bare α-Al₂O₃(0001)", "note": "1s of O in Si(OEt)4, bonded to C and Si, and to Al of the surface; counted from free Si(OEt)4's O bonded to C and Si; its own record has a doubt; its sort is unchecked against measurements", "r²SCAN": 1.39, "HSE06": 1.39, "PBEsol": 1.32}, {"member": "hydroxylated α-Al₂O₃(0001), with 15.3 bridging OH per nm²", "note": "1s of O in Si(OEt)4 (which has no bond to the surface), bonded to C and Si; counted from free Si(OEt)4's O bonded to C and Si; its sort is unchecked against measurements", "r²SCAN": -0.53, "HSE06": -0.54, "PBEsol": -0.57}], "agreement": {"margin": 0.1, "all methods": {"on_each_member's_sign": {"agree": 2, "disagree": 0}, "on_each_pair's_order": {"agree": 1, "disagree": 0}}, "HSE06 against r²SCAN": {"on_each_member's_sign": {"agree": 2, "disagree": 0}, "on_each_pair's_order": {"agree": 1, "disagree": 0}, "mean_difference": -0.005, "mean_absolute_difference_as_percent_of_the_mean_size": 0.5, "mean_absolute_difference_in_changes_between_members_as_percent_of_their_mean_size": 0.5}, "PBEsol against r²SCAN": {"on_each_member's_sign": {"agree": 2, "disagree": 0}, "on_each_pair's_order": {"agree": 1, "disagree": 0}, "mean_difference": -0.055, "mean_absolute_difference_as_percent_of_the_mean_size": 5.7, "mean_absolute_difference_in_changes_between_members_as_percent_of_their_mean_size": 1.6}}}, {"quantity": "C 1s binding energy from the clean face's vacuum level, in eV", "methods_and_checks": ["Plane-wave PAW DFT in VASP 6.6.1, as the difference of total energies with and without a core hole, corrected on a surface for the hole's periodic images. Each functional takes the same structure, which r²SCAN+rVV10 in our DFT code relaxed, mostly from a learned potential's proposal. Each element's binding energies are tied to one measured line, so the functionals' agreement on their size shows little, and it's their changes between members that test them. The runs have a frozen core, and on our test molecules r²SCAN's 2p shifts of Al, Si, P and S were on average 6 to 7% larger than all-electron PySCF's, by up to 0.6 eV, and some metals' were off by as large a share or more. A small shift whose initial- and final-state parts nearly cancel can be off by a larger one. A member with unlike atoms of an element gives the sort that its note names. Unless the quantity names an element, that atom can be of another element from one member to the next, as the one that binds comes first. Outside metals each face has its own zero, its vacuum level, so a change of binding energy between faces includes that of their potentials, and spectra wouldn't show it as it stands. Members can differ in their site and coverage, and their own records have the known errors."], "members": [{"member": "bare α-Al₂O₃(0001)", "note": "1s of C in Si(OEt)4, bonded to 2 H, O and C; its own record has a doubt; its sort is unchecked against measurements", "r²SCAN": 292.12, "HSE06": 292.16, "PBEsol": 292.05}, {"member": "hydroxylated α-Al₂O₃(0001), with 15.3 bridging OH per nm²", "note": "1s of C in Si(OEt)4 (which has no bond to the surface), bonded to 2 H, O and C; its sort is unchecked against measurements", "r²SCAN": 291.15, "HSE06": 291.2, "PBEsol": 291.1}], "agreement": {"margin": 0.1, "all methods": {"on_each_member's_sign": {"agree": 2, "disagree": 0}, "on_each_pair's_order": {"agree": 1, "disagree": 0}}, "HSE06 against r²SCAN": {"on_each_member's_sign": {"agree": 2, "disagree": 0}, "on_each_pair's_order": {"agree": 1, "disagree": 0}, "mean_difference": 0.045, "mean_absolute_difference_as_percent_of_the_mean_size": 0.0, "mean_absolute_difference_in_changes_between_members_as_percent_of_their_mean_size": 1.0}, "PBEsol against r²SCAN": {"on_each_member's_sign": {"agree": 2, "disagree": 0}, "on_each_pair's_order": {"agree": 1, "disagree": 0}, "mean_difference": -0.06, "mean_absolute_difference_as_percent_of_the_mean_size": 0.0, "mean_absolute_difference_in_changes_between_members_as_percent_of_their_mean_size": 2.1}}}, {"quantity": "shift from free Si(OEt)4's C bonded to 2 H, O and C, in eV", "methods_and_checks": ["Plane-wave PAW DFT in VASP 6.6.1, as the difference of total energies with and without a core hole, corrected on a surface for the hole's periodic images. Each functional takes the same structure, which r²SCAN+rVV10 in our DFT code relaxed, mostly from a learned potential's proposal. Each element's binding energies are tied to one measured line, so the functionals' agreement on their size shows little, and it's their changes between members that test them. The runs have a frozen core, and on our test molecules r²SCAN's 2p shifts of Al, Si, P and S were on average 6 to 7% larger than all-electron PySCF's, by up to 0.6 eV, and some metals' were off by as large a share or more. A small shift whose initial- and final-state parts nearly cancel can be off by a larger one. A member with unlike atoms of an element gives the sort that its note names. Unless the quantity names an element, that atom can be of another element from one member to the next, as the one that binds comes first. Outside metals each face has its own zero, its vacuum level, so a change of binding energy between faces includes that of their potentials, and spectra wouldn't show it as it stands. Members can differ in their site and coverage, and their own records have the known errors."], "members": [{"member": "bare α-Al₂O₃(0001)", "note": "1s of C in Si(OEt)4, bonded to 2 H, O and C; counted from free Si(OEt)4's C bonded to 2 H, O and C; its own record has a doubt; its sort is unchecked against measurements", "r²SCAN": 0.12, "HSE06": 0.12, "PBEsol": 0.06}, {"member": "hydroxylated α-Al₂O₃(0001), with 15.3 bridging OH per nm²", "note": "1s of C in Si(OEt)4 (which has no bond to the surface), bonded to 2 H, O and C; counted from free Si(OEt)4's C bonded to 2 H, O and C; its sort is unchecked against measurements", "r²SCAN": -0.85, "HSE06": -0.84, "PBEsol": -0.89}], "agreement": {"margin": 0.1, "all methods": {"on_each_member's_sign": {"agree": 1, "disagree": 0, "too_close_to_tell": 1}, "on_each_pair's_order": {"agree": 1, "disagree": 0}}, "HSE06 against r²SCAN": {"on_each_member's_sign": {"agree": 2, "disagree": 0}, "on_each_pair's_order": {"agree": 1, "disagree": 0}, "mean_difference": 0.005, "mean_absolute_difference_as_percent_of_the_mean_size": 1.0, "mean_absolute_difference_in_changes_between_members_as_percent_of_their_mean_size": 1.0}, "PBEsol against r²SCAN": {"on_each_member's_sign": {"agree": 1, "disagree": 0, "too_close_to_tell": 1}, "on_each_pair's_order": {"agree": 1, "disagree": 0}, "mean_difference": -0.05, "mean_absolute_difference_as_percent_of_the_mean_size": 10.3, "mean_absolute_difference_in_changes_between_members_as_percent_of_their_mean_size": 2.1}}}, {"quantity": "shift from free Si(OEt)4's C bonded to 3 H and C, in eV", "methods_and_checks": ["Plane-wave PAW DFT in VASP 6.6.1, as the difference of total energies with and without a core hole, corrected on a surface for the hole's periodic images. Each functional takes the same structure, which r²SCAN+rVV10 in our DFT code relaxed, mostly from a learned potential's proposal. Each element's binding energies are tied to one measured line, so the functionals' agreement on their size shows little, and it's their changes between members that test them. The runs have a frozen core, and on our test molecules r²SCAN's 2p shifts of Al, Si, P and S were on average 6 to 7% larger than all-electron PySCF's, by up to 0.6 eV, and some metals' were off by as large a share or more. A small shift whose initial- and final-state parts nearly cancel can be off by a larger one. A member with unlike atoms of an element gives the sort that its note names. Unless the quantity names an element, that atom can be of another element from one member to the next, as the one that binds comes first. Outside metals each face has its own zero, its vacuum level, so a change of binding energy between faces includes that of their potentials, and spectra wouldn't show it as it stands. Members can differ in their site and coverage, and their own records have the known errors."], "members": [{"member": "bare α-Al₂O₃(0001)", "note": "1s of C in Si(OEt)4, bonded to 3 H and C; counted from free Si(OEt)4's C bonded to 3 H and C; its own record has a doubt; its sort is unchecked against measurements", "r²SCAN": 0.68, "HSE06": 0.68, "PBEsol": 0.64}, {"member": "hydroxylated α-Al₂O₃(0001), with 15.3 bridging OH per nm²", "note": "1s of C in Si(OEt)4 (which has no bond to the surface), bonded to 3 H and C; counted from free Si(OEt)4's C bonded to 3 H and C; its sort is unchecked against measurements", "r²SCAN": -0.81, "HSE06": -0.81, "PBEsol": -0.85}], "agreement": {"margin": 0.1, "all methods": {"on_each_member's_sign": {"agree": 2, "disagree": 0}, "on_each_pair's_order": {"agree": 1, "disagree": 0}}, "HSE06 against r²SCAN": {"on_each_member's_sign": {"agree": 2, "disagree": 0}, "on_each_pair's_order": {"agree": 1, "disagree": 0}, "mean_difference": 0.0, "mean_absolute_difference_as_percent_of_the_mean_size": 0.0, "mean_absolute_difference_in_changes_between_members_as_percent_of_their_mean_size": 0.0}, "PBEsol against r²SCAN": {"on_each_member's_sign": {"agree": 2, "disagree": 0}, "on_each_pair's_order": {"agree": 1, "disagree": 0}, "mean_difference": -0.04, "mean_absolute_difference_as_percent_of_the_mean_size": 5.4, "mean_absolute_difference_in_changes_between_members_as_percent_of_their_mean_size": 0.0}}}]}